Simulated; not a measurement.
{"formula": "Sr3Ti2O6", "space_group": "Immm", "property": "relaxed structure and formation energy", "method": {"name": "r²SCAN+U (U = 1.4 eV on Ti)", "program": "dft", "known_error": "On oxides and halides with a U in our tests, it missed measured formation enthalpies by 0.03 eV per atom and volumes by 1% on average. Its competing phases and elements may have used any of our builds. Put on one zero, their energies agreed within 0.13 meV per atom in nine of ten, but about one magnetic run in fifty ended in another state."}, "notes": ["A learned potential took the relaxation's first steps, and DFT finished it. No distortion of lower symmetry was looked for, except any that an order of spins or orbitals brings, so the crystal may be unstable against one.", "The hull is built from a list of measured and predicted phases of these elements, in the same method. Most of those were relaxed by a learned potential and then loosely by DFT, which in a few left the potential's cell as it was.", "The energies of the metals with a U, and of O₂, F₂ and Cl₂, each have a shift that is fitted to measured formation enthalpies.", "The states at the Fermi level are averaged over about 0.1 eV.", "A label such as Sr1 counts that element's sites, in the structure's order.", "The formation energy is relative to fcc Sr (ferromagnetic in r²SCAN, unlike the real metal; the moments lower that metal by about 8 meV per Sr atom), Ti's fitted energy and O₂'s fitted energy.", "r²SCAN+U can choose the wrong magnetic order, or give one to a crystal that really has none.", "A U can give moments to a compound with one d electron that really has none, as it does the metal SrVO₃, and VO₂, whose ions really pair.", "With a U, an order of the d orbitals can distort a crystal far more than it really does."], "caution": "Some of these results are doubtful; see the notes after them.", "structure": {"cell": {"a": 3.866, "b": 3.98, "c": 20.189}, "sites": [["Sr", "2a", 0, 0, 0], ["Sr", "4i", 0, 0, 0.1837], ["Ti", "4i", 0, 0, 0.4026], ["O", "4i", 0, 0, 0.3052], ["O", "4j", 0.5, 0, 0.0927], ["O", "4j", 0.5, 0, 0.4158]], "relaxed_in": "r²SCAN+U (U = 1.4 eV on Ti)", "before_relaxation": {"source": "a calculated one from the Alexandria database", "space_group": "I4/mmm", "cell": {"a": 3.948, "c": 20.198}, "sites": [["Sr", "2a", 0, 0, 0], ["Sr", "4e", 0, 0, 0.1821], ["Ti", "4e", 0, 0, 0.4023], ["O", "4e", 0, 0, 0.3052], ["O", "8g", 0, 0.5, 0.0891]]}}, "values": {"formation_energy_eV_per_atom": -3.153, "energy_above_hull_meV_per_atom": 64, "band_gap_eV": 0.0, "states_at_fermi_level_per_eV_per_atom": 0.12, "unenhanced_sommerfeld_coefficient_mJ_per_K2_per_mol_of_atoms": 0.28, "density_g_per_cm3": 4.86, "volume_Å3_per_atom": 14.12, "magnetic_order": "antiferromagnetic", "kind_of_order_is_decided_in_this_method": true, "net_moment_μB_per_formula_unit": 0.0, "dimensions_of_bonding": 3, "is_polar": false, "nearest_neighbours_Å": {"Ti–O": 1.95, "Sr–O": 2.45}, "neighbours": {"Sr1": "8 O (4 at 2.62 and 4 at 2.69 Å) [distorted SrO₈ cube]", "Sr2": "9 O at 2.45 to 2.83 Å", "Ti": "5 O (2 at 1.95, 1 at 1.97 and 2 at 1.99 Å) [TiO₅ square pyramid]", "O1": "1 Ti at 1.97 Å and 5 Sr (1 at 2.45 and 4 at 2.78 Å)", "O2": "2 Ti at 1.99 Å (175° apart) and 4 Sr (2 at 2.67 and 2 at 2.69 Å)", "O3": "2 Ti at 1.95 Å (164° apart) and 4 Sr (2 at 2.62 and 2 at 2.83 Å)"}, "shortest_distances_of_other_pairs_Å": {"Sr–Ti": 3.28, "Sr–Sr": 3.71, "Ti–Ti": 3.87}, "lowest_mixture_of_other_formulas": [{"formula": "Sr2TiO4", "space_group": "I4/mmm", "share_of_atoms": 0.955, "formation_energy_eV_per_atom": -3.37, "structure_is_from": "the Materials Project"}, {"formula": "Ti", "share_of_atoms": 0.045}], "energy_above_that_mixture_meV_per_atom": 64}, "notes_on_the_results": {"notes": ["The crystal's relaxation began in space group I4/mmm with 11 atoms in the primitive cell, and didn't keep that symmetry.", "Through its 8 O, Sr1 shares faces with 2 Sr, edges with 4 Sr and 8 Ti, and corners with 8 Sr. Through its 9 O, Sr2 shares faces with 5 Sr and 4 Ti, edges with 4 Sr, and corners with 8 Sr and 1 Ti. Through its 5 O, Ti shares faces with 4 Sr, edges with 4 Sr, and corners with 1 Sr and 4 Ti (Ti–O–Ti 164 to 175°).", "Another structure of this formula, one from Alexandria in space group I4/mmm, lies 6 meV per atom above the crystal.", "The lowest calculated mixture of competing phases rests on the fitted energy of Ti, with which that metal's compounds are usually off by 0.1 eV for each of its atoms, and seldom by over 0.3. Alloys and other metal-rich compounds of Ti are left out in r²SCAN+U, and one of them might lower the mixture.", "Against the structure on which the magnetic orders were first compared, the lowest one's relaxation strains the crystal by up to 1.7% and shifts atoms by up to 0.10 Å.", "Occupations of the d shells' natural orbitals, out of 1 for each spin, with U = 1.4 eV on Ti: Ti, majority 0.61, 0.39, 0.26, 0.15 × 2 and minority 0.25, 0.21, 0.15, 0.14, 0.12.", "The electrons with a U may settle in several states, and this is the lowest that a search found in this cell. The orbitals with a U have less symmetry than the starting structure, and the atoms were free to follow.", "The crystal comes out as a metal with its U, which suits insulators: a U favours moments, and an order of charges or orbitals that would open a gap can be missed."]}, "run_times": {"relaxation_and_ground_state": ["The learned potential PET-MAD, first guess at the structure, which DFT may not use (11 atoms): 13 s on 4 vCPUs (Intel Xeon).", "r²SCAN+U single point, 16 runs: from 9 s (11 atoms, 64 k-points, spin-polarised) to 89 s (11 atoms, 243 k-points, spin-polarised, light settings) on 4 vCPUs (AMD EPYC), summing to 4.9 min.", "r²SCAN+U single point, 14 runs (spin-polarised): from 9 s (22 atoms, 100 k-points, light settings) to 86 s (22 atoms, 360 k-points) on 16 vCPUs, summing to 7.9 min.", "r²SCAN+U search for the lowest filling of the orbitals, 3 runs (spin-polarised, light settings): from 9 s (11 atoms, 25 k-points) to 90 s (22 atoms, 10 k-points) on 4 vCPUs (AMD EPYC), summing to 2.0 min.", "r²SCAN+U relaxation, 6 runs: from 9 s (11 atoms, 256 k-points, 6 steps) to 1.9 min (22 atoms, 144 k-points, spin-polarised, 6 steps) on 16 vCPUs (AMD EPYC), summing to 4.9 min.", "r²SCAN+U single point with band energies (22 atoms, 360 k-points, bands at 225 k-points, spin-polarised): 4.3 min on 16 vCPUs (Intel Xeon).", "Together these used 5.0 vCPU-hours."]}}